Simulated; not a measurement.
{"formula": "BaSi2", "space_group": "Pnma", "property": "lattice thermal conductivity", "of": {"temperature_K": 600}, "method": {"name": "the phonons' Boltzmann equation with three-phonon, four-phonon and isotope scattering, and wave-like tunnelling between branches, on forces from r²SCAN", "program": "The DFT code, phono3py 4.13 and FourPhonon 1.3, with our own scripts for the force constants", "known_error": "In our test of r²SCAN near 300 K on 7 crystals with such strongly damped phonons, it was typically a factor of 1.4 from the measured value, and mostly too low."}, "notes": ["The conductivity is a mean over directions, for the perfect lattice as it is at 0 K, whether or not that survives to this temperature.", "The force constants were fitted to the forces in 58 randomly displaced supercells, with Born charges found by perturbation theory with r²SCAN.", "The strongest bonds set the cubic forces' share, which says little of a loosely held atom.", "The carriers' medians are weighted by the heat that each mode carries, and that of the free path needn't be the product of the other two. These medians follow whichever modes still carry the heat, so more scattering can raise them.", "Branches are counted from the lowest at each wavevector.", "The phonons' mesh has 315 wavevectors, and a listed mode's share of the heat is that of all its equivalent wavevectors together. The modes nearest Γ also stand for the longer waves that the mesh misses, so their shares, and those of the lowest frequencies, depend on the mesh.", "Tunnelling between branches is in the conductivity, and is left out of the shares of the heat and of the medians.", "The grains' walls are taken to scatter every phonon. The values by axis within one grain have the bulk crystal's tunnelling.", "An element's sites are numbered in the order in which the structure lists them.", "Wavevectors q are in the reciprocal axes of the conventional cell."], "caution": "Some of these results are doubtful; see the notes after them.", "structure": {"cell": {"a": 9.019, "b": 6.762, "c": 11.605}, "sites": [["Ba", "4c", 0.0142, 0.25, 0.1923], ["Ba", "4c", 0.3418, 0.25, 0.9047], ["Si", "4c", 0.1981, 0.25, 0.4667], ["Si", "4c", 0.4142, 0.25, 0.5897], ["Si", "8d", 0.1948, 0.0733, 0.6445]], "relaxed_in": "r²SCAN", "starting_structure": "a calculated one from the Materials Project"}, "values": {"conductivity_W_per_m_K": 0.78, "conductivity_by_axis_W_per_m_K": {"a": 0.71, "b": 0.84, "c": 0.78}, "isotopically_pure_conductivity_W_per_m_K": 0.78, "conductivity_in_100_nm_grains_W_per_m_K": 0.63, "conductivity_by_axis_within_one_100_nm_grain_W_per_m_K": {"a": 0.57, "b": 0.68, "c": 0.63}, "frequency_below_which_heat_is_carried_in_100_nm_grains_cm-1": {"50%": 37, "90%": 82}, "percent_of_heat_by_the_lowest_three_branches_in_100_nm_grains": 71, "lattice_thermal_diffusivity_mm2_per_s": 0.57, "isochoric_heat_capacity_MJ_per_m3_K": 1.37, "heat_carriers": {"median_free_path_nm": 16, "median_speed_km_per_s": 2.2, "median_lifetime_ps": 7.2, "percent_of_heat_capacity_that_carries_half_the_heat": 0.47}, "frequency_below_which_heat_is_carried_cm-1": {"50%": 31, "90%": 70}, "percent_of_heat_by_frequency_cm-1": {"0 to 20": 24, "20 to 30": 17, "30 to 40": 26, "40 to 50": 12, "50 to 60": 7, "60 to 70": 3, "70 to 80": 2, "80 to 90": 4, "over 90": 5}, "percent_of_heat_by_branch": {"1": 24, "2": 26, "3": 27, "4": 4, "5": 4, "6": 1, "7 to 72": 13}, "modes_that_carry_the_most_heat": [{"branch": 3, "at": "q = (0, 1/9, 0)", "equivalent_wavevectors": 2, "frequency_cm-1": 23, "speed_km_per_s": 4.1, "lifetime_ps": 19, "percent_of_heat": 3.3}, {"branch": 3, "at": "q = (0, 0, 1/5)", "equivalent_wavevectors": 2, "frequency_cm-1": 24, "speed_km_per_s": 4.0, "lifetime_ps": 18, "percent_of_heat": 3.2}, {"branch": 3, "at": "q = (0, 1/9, 1/5)", "equivalent_wavevectors": 4, "frequency_cm-1": 32, "speed_km_per_s": 3.9, "lifetime_ps": 11, "percent_of_heat": 3.1}, {"branch": 3, "at": "q = (1/7, 1/9, 0)", "equivalent_wavevectors": 4, "frequency_cm-1": 31, "speed_km_per_s": 3.9, "lifetime_ps": 11, "percent_of_heat": 3.0}, {"branch": 3, "at": "q = (1/7, 1/9, 1/5)", "equivalent_wavevectors": 8, "frequency_cm-1": 38, "speed_km_per_s": 3.6, "lifetime_ps": 6.9, "percent_of_heat": 2.9}, {"branch": 3, "at": "q = (1/7, 0, 1/5)", "equivalent_wavevectors": 4, "frequency_cm-1": 31, "speed_km_per_s": 3.8, "lifetime_ps": 10, "percent_of_heat": 2.8}, {"branch": 3, "at": "q = (1/7, 0, 0)", "equivalent_wavevectors": 2, "frequency_cm-1": 19, "speed_km_per_s": 3.4, "lifetime_ps": 23, "percent_of_heat": 2.8}, {"branch": 2, "at": "q = (0, 1/9, 0)", "equivalent_wavevectors": 2, "frequency_cm-1": 14, "speed_km_per_s": 2.5, "lifetime_ps": 39, "percent_of_heat": 2.5}], "heat_capacity_weighted_anharmonic_linewidth_percent_of_frequency": 7.0, "that_linewidth_without_four_phonon_scattering_percent": 2.8, "cubic_forces_at_classical_thermal_displacements_percent_of_harmonic": 28, "four_phonon_percent_of_heat_carrying_phonons_scattering": 8, "tunnelling_percent_of_conductivity": 18}, "measured": ["The measured thermal conductivity of the lattice is 1.6 W/(m K), at room temperature, on a polycrystal (quoted by Knoop, thesis, 2022).", "Defects scatter too, so a real sample's value tends to lie below a perfect crystal's."], "ground_state": {"method": "r²SCAN", "program": "dft", "energy_above_hull_meV_per_atom": 0, "magnetic_order": "none"}, "notes_on_the_results": {"notes": ["The conductivity would be 9% higher without four-phonon scattering, and unchanged in the relaxation-time approximation.", "Our own correction for the longest sound waves, which phono3py's mesh samples poorly, gives 14% of the conductivity.", "Tunnelling isn't calculated again for the mean values without four-phonon scattering, with one isotope of each element and in grains, but is held at 0.14 W/(m K).", "By the fitted force constants, the lowest optical mode at Γ is 54 cm⁻¹, moving the atoms mostly along b, with 84% of its kinetic energy on Ba (75% on Ba1) and 16% on Si; and the lowest mode of the waves that double the cell, at q = (0, 0, 1/2), is 33 cm⁻¹, moving the atoms mostly along b, with 75% of its kinetic energy on Ba (40% on Ba1 and 35% on Ba2) and 25% on Si (13% on Si3). Under 40 cm⁻¹ the fit can be off by tens of cm⁻¹, and can hide a weak instability.", "At 600 K its phonons are strongly damped. Heat then also shifts their frequencies, which is left out, and can change the value by a third or more.", "A separate calculation of its harmonic spectrum, by frozen waves, found no imaginary mode at its own wavevectors.", "The remaining notes are on the crystal's structure and ground state.", "At its size, the gap in r²SCAN is typically 20 to 40% too narrow, by our tests, and can be under half the real one."]}, "run_times": {"this_property": ["Drawing of randomly displaced supercells: 2 s on 4 vCPUs (AMD EPYC).", "r²SCAN single point, 62 runs: from 12 s (72 atoms, 4 k-points) to 58 s (120 atoms, 6 k-points) on 16 vCPUs (AMD EPYC), summing to 26 min.", "r²SCAN DFPT permittivity and Born charges with their ground state (24 atoms, 36 k-points, further k-points of its own for the field's response): 87 s on 16 vCPUs (AMD EPYC).", "phono3py and FourPhonon, phonon Boltzmann transport with three-phonon scattering and randomly sampled four-phonon processes, after a fit of force constants to given forces (24 atoms, 315 three-phonon q-points): 4.8 min on 16 vCPUs (AMD EPYC).", "Together these used 8.6 vCPU-hours."]}}